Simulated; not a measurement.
{"formula": "VMoO5", "space_group": "Cm", "property": "band gap and magnetic moments under pressure", "method": {"name": "r²SCAN+U (U = 1 eV on V and 2.7 eV on Mo), from cells of slightly less and more volume with the shape and atoms relaxed, at 0 K", "program": "dft", "known_error": "In our tests of r²SCAN on nine mostly stiff crystals without moments, the gap's dE/d ln V was on average 1.0 eV from the measured one and its dE/dP 7 meV per GPa, though a soft crystal's error per GPa can be many times that, and those tests say nothing of a magnet's slopes."}, "notes": ["The remaining notes are on the crystal's structure and ground state.", "r²SCAN+U can choose the wrong magnetic order, or give one to a crystal that really has none.", "A U can give moments to a compound with one d electron that really has none, as it does the metal SrVO₃, and VO₂, whose ions really pair."], "caution": "Some of these results are doubtful; see the notes after them.", "structure": {"cell": {"a": 9.396, "b": 3.748, "c": 6.48, "beta": 131.94}, "sites": [["V", "2a", 0, 0, 0], ["Mo", "2a", 0.1272, 0, 0.675], ["O", "2a", 0.0494, 0, 0.3445], ["O", "2a", 0.2147, 0, 0.1134], ["O", "2a", 0.4149, 0, 0.9339], ["O", "2a", 0.6853, 0, 0.7521], ["O", "2a", 0.916, 0, 0.619]], "relaxed_in": "r²SCAN+U (U = 1 eV on V and 2.7 eV on Mo)", "starting_structure": "a calculated one from the Materials Project"}, "values": {"gap_slope_with_pressure_meV_per_GPa": -6.7, "gap_slope_with_log_volume_eV": 0.47, "least_direct_gap_slope_with_log_volume_eV": 1.95, "log_moment_slope_with_log_volume": 0.43, "hydrostatic_bulk_modulus_GPa": 69.2}, "ground_state": {"method": "r²SCAN+U", "program": "dft", "energy_above_hull_meV_per_atom": 64, "band_gap_eV": 1.29, "magnetic_order": "antiferromagnetic"}, "notes_on_the_results": {"notes": ["With 2% less and more volume (steps of 0.02 in ln V), and the shape and atoms relaxed, in the same magnetic order, the pressure changes by +1.45 and −1.32 GPa, which is a bulk modulus of 69.2 GPa. Each 1% of volume changes a by 0.32%, b by 0.04% and c by 0.19%, and the angles too.", "The r²SCAN+U gap changes by −9 meV when squeezed and by +10 meV when stretched, so dE/d ln V is 0.47 eV and dE/dP is −6.7 meV per GPa.", "The least direct gap changes by −40 meV when squeezed and by +38 meV when stretched, so its dE/d ln V is 1.95 eV and its dE/dP is −28.2 meV per GPa.", "The integral of the spin density's size, which is 0.19 μB per atom, changes by −0.87% when squeezed and by +0.84% when stretched, so d ln m/d ln V is 0.43.", "A slope of under 1 eV in the volume is within the method's error, so even its sign is unsure.", "The remaining notes are on the crystal's structure and ground state.", "The crystal lies 64 meV per atom above another structure of this formula, one from our own calculations in space group P4/n.", "Another structure of this formula, one from the Materials Project in space group P4/n, lies 45 meV per atom below the crystal."]}, "run_times": {"this_property": ["r²SCAN+U relaxation in a fixed cell, 11 runs (14 atoms, 270 k-points, spin-polarised): from 50 s (4 steps) to 88 s (6 steps) on 16 vCPUs (AMD EPYC), summing to 13 min.", "r²SCAN+U single point with band energies, 3 runs (14 atoms, 270 k-points, bands at 93 k-points, spin-polarised): 28 to 45 s each on 16 vCPUs (AMD EPYC), summing to 1.7 min.", "Together these used 3.8 vCPU-hours."]}}